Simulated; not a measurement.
{"formula": "Fe3GaAs", "space_group": "P-6m2", "property": "relaxed structure and formation energy", "method": {"name": "r²SCAN", "program": "dft", "known_error": "On magnetic metals in our tests, it missed measured formation enthalpies by 0.08 eV per atom and volumes by 2% on average. Its competing phases and elements may have used any of our builds. Put on one zero, their energies agreed within 0.13 meV per atom in nine of ten, but about one magnetic run in fifty ended in another state."}, "notes": ["A learned potential took the relaxation's first steps, and DFT finished it. No distortion of lower symmetry was looked for, except any that an order of spins or orbitals brings, so the crystal may be unstable against one.", "The hull is built from a list of measured and predicted phases of these elements, in the same method. Most of those were relaxed by a learned potential and then loosely by DFT, which in a few left the potential's cell as it was.", "In our tests the cohesive energies of 22 transition metals missed by 0.4 eV per atom on average, and a compound carries its elements' errors in proportion.", "The states at the Fermi level are averaged over about 0.1 eV.", "A label such as Fe1 counts that element's sites, in the structure's order.", "Our list of phases has no other structure of this formula, so none was compared.", "The relaxed crystal is itself among the listed phases, one from the Materials Project.", "r²SCAN puts the magnetic metals Cr, Fe and Co too low in energy beside many of their compounds, so one that has been made can seem unstable, most of all where that element is among its competing phases. In our tests, the formation energies of CoSb, Co₂P, Zr₂Co, HfCo₂, FeGe, FeSi and Cr₃Si lay about 0.1 to 0.2 eV per atom above measured ones, but those of Pt's alloys with Cr or Fe (CrPt₃, FePt, FePt₃ and Fe₃Pt) lay about as far below.", "r²SCAN can give a metal moments that are too large, or that the real one lacks, and can choose the wrong order."], "values": {"formation_energy_eV_per_atom": -0.065, "energy_above_hull_meV_per_atom": 119, "cohesive_energy_eV_per_atom": 4.01, "band_gap_eV": 0.0, "states_at_fermi_level_per_eV_per_atom": 0.5, "unenhanced_sommerfeld_coefficient_mJ_per_K2_per_mol_of_atoms": 1.17, "density_g_per_cm3": 7.42, "volume_Å3_per_atom": 13.98, "magnetic_order": "ferromagnetic", "kind_of_order_is_decided_in_this_method": true, "net_moment_μB_per_formula_unit": 7.42, "dimensions_of_bonding": 3, "is_polar": false, "nearest_neighbours_Å": {"Fe–Ga": 2.34, "Fe–Fe": 2.44, "Fe–As": 2.45}, "neighbours": {"Fe1": "3 Ga at 2.34 Å, 2 As at 2.45 Å and 6 Fe at 2.64 Å", "Fe2": "5 Fe (1 at 2.44, 1 at 2.46 and 3 at 2.64 Å), 3 Ga at 2.64 Å and 3 As at 2.65 Å", "Ga": "9 Fe (3 at 2.34 and 6 at 2.64 Å)", "As": "8 Fe (2 at 2.45 and 6 at 2.65 Å)"}, "lowest_mixture_of_other_formulas": [{"formula": "Fe14As", "space_group": "P-1", "share_of_atoms": 0.474, "formation_energy_eV_per_atom": -0.029, "structure_is_from": "our own calculations"}, {"formula": "GaAs", "space_group": "F-43m", "share_of_atoms": 0.337, "formation_energy_eV_per_atom": -0.454, "structure_is_from": "the Materials Project"}, {"formula": "Fe5Ga", "space_group": "C2/m", "share_of_atoms": 0.19, "formation_energy_eV_per_atom": -0.09, "structure_is_by_analogy": true}], "energy_above_that_mixture_meV_per_atom": 119}, "structure": {"cell": {"a": 4.057, "c": 4.902}, "sites": [["Fe", "1a", 0, 0, 0], ["Fe", "2h", "1/3", "2/3", 0.249], ["Ga", "1e", "2/3", "1/3", 0], ["As", "1b", 0, 0, 0.5]], "relaxed_in": "r²SCAN", "before_relaxation": {"source": "a calculated one from the Alexandria database", "space_group": "P-6m2", "cell": {"a": 4.046, "c": 4.863}, "sites": [["Fe", "1a", 0, 0, 0], ["Fe", "2h", "1/3", "2/3", 0.2514], ["Ga", "1e", "2/3", "1/3", 0], ["As", "1b", 0, 0, 0.5]]}}, "notes_on_the_results": {"notes": ["Through its 2 As, Fe1 shares corners with 14 Fe (Fe–As–Fe 62 to 180°). Through its 3 As, Fe2 shares a face with 1 Fe, and corners with 18 Fe (Fe–As–Fe 62 to 127°). That count leaves out Ga.", "The formation energy is relative to ferromagnetic bcc Fe, α-Ga and black As (not its usual form)."]}, "run_times": {"relaxation_and_ground_state": ["The learned potential PET-OMat, first guess at the structure, which DFT may not use (5 atoms): 11 s on 4 vCPUs (AMD EPYC).", "r²SCAN single point, 14 runs: from 6 s (5 atoms, 180 k-points, spin-polarised) to 27 s (10 atoms, 720 k-points, spin-polarised) on 4 vCPUs, summing to 3.9 min.", "r²SCAN single point, 7 runs (spin-polarised): from 10 s (10 atoms, 400 k-points, light settings) to 37 s (20 atoms, 320 k-points) on 16 vCPUs (AMD EPYC), summing to 2.0 min.", "r²SCAN relaxation (5 atoms, 648 k-points, spin-polarised, 6 steps): 23 s on 4 vCPUs (AMD EPYC).", "r²SCAN relaxation, 5 runs (spin-polarised): from 14 s (10 atoms, 324 k-points, 6 steps) to 62 s (20 atoms, 144 k-points, 7 steps) on 16 vCPUs, summing to 2.5 min.", "r²SCAN single point, 4 runs (spin-polarised, light settings): from 23 s (5 atoms, 648 k-points) to 42 s (5 atoms, 800 k-points) on 4 vCPUs (AMD EPYC), summing to 2.2 min.", "r²SCAN single point with band energies (5 atoms, 1,440 k-points, bands at 248 k-points, spin-polarised): 16 s on 16 vCPUs (AMD EPYC).", "Together these used 1.7 vCPU-hours."]}}